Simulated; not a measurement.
{"formula": "Ba3Sr3Pd4", "space_group": "Amm2", "property": "Bader charges", "method": {"name": "r²SCAN, with Bader's analysis of the density", "program": "our DFT code", "known_error": "In our tests on over 100 crystals, our DFT code's and VASP's mean charges of an element differed by 0.01 e in the median, and by about 0.3 e at most, in perchlorates, where our DFT code's match a calculation with all the electrons."}, "notes": ["Sites are numbered by element in the order of the structure's list, and are given only where an element's atoms differ by 0.05 e or more.", "A Bader charge is not an oxidation state: in a salt it's usually smaller, and in an alloy it also counts how the atoms share the space.", "Our own script averages the atoms' charges, and gives any maximum of the density on a bond between two like atoms of a non-metal or metalloid to those atoms.", "Electrons between the atoms, as in an electride, count as an atom's unless the density has a maximum there."], "structure": {"cell": {"a": 4.636, "b": 11.828, "c": 11.82}, "sites": [["Ba", "2a", 0, 0, 0], ["Ba", "4d", 0, 0.1616, 0.3423], ["Sr", "2a", 0, 0, 0.6776], ["Sr", "4e", 0.5, 0.2473, 0.5932], ["Pd", "2b", 0.5, 0, 0.2218], ["Pd", "2b", 0.5, 0, 0.4711], ["Pd", "4e", 0.5, 0.1204, 0.8368]], "relaxed_in": "r²SCAN", "starting_structure": "a calculated one from the Alexandria database"}, "values": {"mean_charges_e": {"Ba": 1.05, "Sr": 0.92, "Pd": -1.48}, "charges_of_unlike_sites_e": {"Sr1": 1.24, "Sr2": 0.76, "Pd1": -1.43, "Pd2": -1.51, "Pd3": -1.48}, "mean_basin_volumes_Å3": {"Ba": 30.5, "Sr": 28.3, "Pd": 36.9}}, "ground_state": {"method": "r²SCAN", "program": "our DFT code", "energy_above_hull_meV_per_atom": 46, "magnetic_order": "none"}, "run_times": {"this_property": ["Our DFT code, r²SCAN single point with Bader charges (10 atoms, 252 k-points): 61 s on 4 vCPUs (AMD EPYC)."]}}